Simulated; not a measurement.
{"defect": "Al in place of Ta", "place": "2.8 Å from the electrode's outer plane at interface 1", "stack": "amorphous Ta₂O₅ between TiN(001) electrodes with 5.2 more O per nm²", "series": ["Al in place of the oxide's cation, in a stack of amorphous Ta₂O₅ between TiN(001) electrodes with 5.2 more O per nm², by its depth", "Impurities in place of the oxide's cation at interface 1, in a stack of amorphous Ta₂O₅ between TiN(001) electrodes with 5.2 more O per nm², by the element", "Al in place of the oxide's cation at the interface, for amorphous Ta₂O₅ between electrodes, by the electrode"], "model": "The clean cell has 282 atoms and an area of 116 Å², with sides of 10.8 and 10.8 Å. It repeats the electrode and the oxide with no vacuum, so it's a shorted capacitor with two interfaces, whose outer planes of metal are 21.3 Å apart. The electrode is 5 atomic planes of rock-salt TiN(001). It has r²SCAN's lattice. The oxide has 6 O atoms beyond its formula for each interface. So thin a glass lies partly in layers along the electrodes. The learned potential PET-MAD melted the oxide and cooled it over 19 ps to its bulk's density, with springs that kept the electrode whole and the layers from mixing. r²SCAN took the lowest of 3 such stacks, tried 28 local disturbances on it (none of the last round lowered it by over 0.06 eV), and relaxed its atoms and period. It is one model, and a real interface has many structures. A barrier comes from a straight line through the oxide's inner potentials, extended towards the metal, though in a glass they can bend. ", "method": "Plane-wave PAW DFT, with waves that fade out about a cutoff of 510 eV and end at 561, a shifted 2×2×1 k-mesh and 0.2 eV of Gaussian smearing, extrapolated to none. The meta-GGA r²SCAN relaxed all the atoms. The screened hybrid HSE06, the meta-GGA LAK and the GGA PBEsol are single points on its structures. Each functional's last run had a search for lower electronic states, and a free spin unless a note says otherwise. A hybrid gives the oxide the widest gap of these, and is the least suited to the metal. The learned potential PET-MAD relaxed 21 starts at this site. r²SCAN relaxed 3 of the resulting forms. Before r²SCAN's lowest form was chosen, another learned potential relaxed 64 distortions of the best so far, which gave no new form to try. The lattice is the clean stack's. Every formation energy includes r²SCAN's step to a 4×4×1 mesh, which is −0.14 eV. The oxide's band edges are its bulk's in the same functional, lined up by the potential at its inner atoms. A glass's lie in the tails of its bands. The cell is neutral, so any charge on the defect comes from the electrodes, whose Fermi level sets it. Every value is for this cell's 8.6 × 10¹³ defects per cm², with no correction to a lone defect. Inside the oxide that density favours smaller charges, lowers a positive defect's levels and raises a negative one's. No value has vibrations or temperature.", "known_errors": "Against 10 measured barriers for electrons, in stacks with stoichiometric interfaces, HSE06 was 1.34 eV off on average (42% of their size), mostly too low. That failed our check, as it did no better between like cases than predicting no change. Against 8 measured barriers for electrons, in stacks with oxidised interfaces, HSE06 was 0.80 eV off on average (25% of their size), mostly too low. That failed our check, as it did no better between like cases than predicting no change. A defect's shift of the barrier had the measured sign in 9 of 9 cases in HSE06, as a median over sites, though 7 of those medians were under 0.1 eV. No formation energy or size of a shift was checked. Where this model's barriers differ from a real gate's, a defect inside the oxide can take another charge there, and its energy differs by about its charge times that. In r²SCAN, doubling the cell's area (at one k-point) lowered the formation energies of charged defects inside the oxide by 0.07 to 0.21 eV in HfO₂ (four cases, averaging 3.5% of their mean size) and by 0.4 to 0.5 eV in SiO₂ (three, 23%). It moved two in amorphous Al₂O₃ by −0.1 and +0.7 eV, the second of which had rebuilt the small cell's glass, and two at an interface by up to 0.06 eV. A harder search, from other random starts, agreed within 0.02 eV in 22 of 23 sampled cases, and lowered one O vacancy in a glass by 1.4 eV (23%). Both used only PET-MAD. Further starts from another learned potential lowered 5 of 50 cases by over 0.1 eV, by a median of 0.4 eV (19%) and up to 4.8, and the method says whether this case had those. No search annealed, so a lower form can still be missed, above all in a glass.", "notes": ["In r²SCAN the bonding also changed over 5 Å from the defect (O197–Ta231), which is particular to this model, and the bands' shifts include that dipole."], "conventions": "A formation energy exchanges atoms with fcc Al and bcc Ta. A solid element has its r²SCAN structure and no spin, and a hybrid's energy for a metal is a doubtful zero. Edges and peaks count from the Fermi level, and the near atoms' places from the defect, with z rising through the oxide from interface 1 to 2. The barrier runs from the Fermi level to the oxide's conduction edge. The bands' shift fades towards a far electrode because the two are shorted. The barrier's shift follows that of the bands back to the nearer interface, and a positive one raises the electrode's effective work function. A peak is one in the density of Kohn–Sham states on the oxide's atoms near the defect, between −5 and +2.8 eV, and isn't a charge transition level. An orbital of both spins that lay wholly on those atoms would count as two states.", "the_site_in_the_clean_stack_in_r²SCAN": [{"atom": "Ta168", "bonds_angstrom": ["O 1.86", "O 1.97", "O 2.02", "O 2.02", "O 2.06", "O 2.08", "N 2.81"], "bader_charge": 3.0}], "formation_energy_eV": {"HSE06": 0.76, "LAK": 0.82, "r²SCAN": 0.86, "PBEsol": 1.16}, "electron_barrier_of_the_clean_interface_eV": {"HSE06": 1.35, "LAK": 1.17, "r²SCAN": 1.09, "PBEsol": 0.96}, "shift_of_that_barrier_eV": {"HSE06": -0.01, "LAK": 0.0, "r²SCAN": -0.01, "PBEsol": -0.03}, "agreement_of_the_functionals": {"formation_energy": "the same sign in all, with a spread of 0.40 eV, or 44% of its mean size", "shift_of_the_barrier": "within 0.02 eV of zero in some, with a spread of 0.03 eV"}, "relaxed_structure": {"r²SCAN": {"bonds_angstrom": {"Al283": {"O189": 1.78, "O273": 1.85, "O261": 1.87, "O257": 1.88, "O164": 1.89}}, "broken_bonds_angstrom": {"O197–Ta231": 2.82}, "largest_move_of_a_host_atom_angstrom": {"within 5 Å": 0.68, "beyond": 0.4}, "near_atoms_angstrom": {"Al283": [0.0, 0.0, 0.0], "O189": [0.18, -1.46, -1.0], "O273": [-1.59, 0.42, -0.85], "O261": [1.33, -0.72, 1.11], "O257": [-0.89, -0.24, 1.64], "O164": [1.42, 0.96, -0.8], "O250": [-0.43, 2.91, -0.77], "Ta254": [0.34, -1.63, 2.54], "Ti123": [0.38, -1.43, -2.7], "N112": [-0.02, 0.75, -3.0], "Ti124": [-2.02, 0.34, -2.52], "Ti116": [1.94, 1.13, -2.45], "O274": [-0.69, -2.95, 1.6], "O169": [-2.64, 1.7, 1.51], "O205": [0.34, 2.64, 2.34], "Ta237": [3.19, -1.4, 0.64], "Ta167": [-2.76, -0.04, 2.38]}}}, "other_minima_without_the_electronic_search": {"r²SCAN": [{"eV_higher": 0.28, "bonded_to": "six O"}, {"eV_higher": 0.35, "bonded_to": "four O"}]}, "electrons": {"HSE06": {"oxide_edges_nearest_the_defect_in_the_clean_stack_eV": {"valence": -3.4, "conduction": 1.38}, "those_edges_as_the_layer_of_defects_shifts_them_eV": {"valence": -3.27, "conduction": 1.51}, "peaks_that_it_adds_in_that_gap": "none found", "bader_electrons_gained_by_the_electrode": -0.71, "bader_charges": {"Al283": 2.59, "O189": -1.22, "O273": -1.22, "O261": -1.32, "O257": -1.38, "O164": -1.23}, "their_changes_from_the_clean_stack": {"O189": -0.1, "O273": -0.08, "O261": -0.08, "O257": -0.1, "O164": -0.08}, "spin_on_the_near_atoms_muB": 0.0, "shift_of_the_oxide's_bands_eV_by_distance_from_that_interface": {"5 Å": 0.13, "8 Å": 0.0, "11 Å": -0.02, "14 Å": -0.04, "17 Å": 0.0}}, "LAK": {"oxide_edges_nearest_the_defect_in_the_clean_stack_eV": {"valence": -2.72, "conduction": 1.2}, "those_edges_as_the_layer_of_defects_shifts_them_eV": {"valence": -2.58, "conduction": 1.33}, "peaks_that_it_adds_in_that_gap": "none found", "bader_electrons_gained_by_the_electrode": -0.7, "bader_charges": {"Al283": 2.6, "O189": -1.22, "O273": -1.22, "O261": -1.32, "O257": -1.38, "O164": -1.23}, "their_changes_from_the_clean_stack": {"O189": -0.1, "O273": -0.08, "O261": -0.08, "O257": -0.11, "O164": -0.08}, "spin_on_the_near_atoms_muB": 0.0, "shift_of_the_oxide's_bands_eV_by_distance_from_that_interface": {"5 Å": 0.13, "8 Å": 0.0, "11 Å": -0.01, "14 Å": -0.04, "17 Å": 0.0}}, "r²SCAN": {"oxide_edges_nearest_the_defect_in_the_clean_stack_eV": {"valence": -2.6, "conduction": 1.12}, "those_edges_as_the_layer_of_defects_shifts_them_eV": {"valence": -2.48, "conduction": 1.24}, "peaks_that_it_adds_in_that_gap": "none found", "bader_electrons_gained_by_the_electrode": -0.68, "bader_charges": {"Al283": 2.59, "O189": -1.2, "O273": -1.2, "O261": -1.3, "O257": -1.36, "O164": -1.21}, "their_changes_from_the_clean_stack": {"O189": -0.11, "O273": -0.09, "O261": -0.09, "O257": -0.11, "O164": -0.09}, "spin_on_the_near_atoms_muB": 0.0, "shift_of_the_oxide's_bands_eV_by_distance_from_that_interface": {"5 Å": 0.12, "8 Å": -0.01, "11 Å": -0.02, "14 Å": -0.04, "17 Å": 0.0}}, "PBEsol": {"oxide_edges_nearest_the_defect_in_the_clean_stack_eV": {"valence": -2.28, "conduction": 0.98}, "those_edges_as_the_layer_of_defects_shifts_them_eV": {"valence": -2.17, "conduction": 1.08}, "peaks_that_it_adds_in_that_gap": "none found", "bader_electrons_gained_by_the_electrode": -0.64, "bader_charges": {"Al283": 2.54, "O189": -1.15, "O273": -1.15, "O261": -1.25, "O257": -1.31, "O164": -1.17}, "their_changes_from_the_clean_stack": {"O189": -0.12, "O273": -0.1, "O261": -0.1, "O257": -0.12, "O164": -0.1}, "spin_on_the_near_atoms_muB": 0.0, "shift_of_the_oxide's_bands_eV_by_distance_from_that_interface": {"5 Å": 0.1, "8 Å": -0.02, "11 Å": -0.03, "14 Å": -0.05, "17 Å": -0.01}}}, "run_times": ["search of the defect's forms with the learned potential PET-MAD (282 atoms): 423 s on 16 vCPUs (AMD EPYC).", "relaxation with r²SCAN, 5 runs (282 atoms): 140 to 1,034 s each on 16 vCPUs (AMD EPYC, AMD EPYC 9755, Intel Xeon 6975P-C).", "single point with r²SCAN, 4 runs (282 atoms): 389 to 3,683 s each on 32 vCPUs (AMD EPYC, Intel Xeon).", "relaxations with a learned potential, and not DFT (282 atoms): 15 s on one shared H100.", "single point with HSE06 (282 atoms): 228 s on one H200.", "run in the DFT code that needed a larger machine (282 atoms): 4,277 s on 60 vCPUs (Intel Xeon).", "single point with HSE06 (282 atoms): 237 s on one H100.", "single point with LAK, 2 runs (282 atoms): 669 to 1,042 s each on 32 vCPUs (AMD EPYC).", "single point with PBEsol, 2 runs (282 atoms): 450 to 631 s each on 32 vCPUs (AMD EPYC)."]}